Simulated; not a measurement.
{"formula": "Os2NBr8", "space_group": "C2/m", "property": "refractive index and optical absorption", "method": {"name": "r²SCAN+rVV10 by independent particles, moved to HSE06's gap, without excitons, local fields, phonons or spin–orbit coupling", "program": "dft", "known_error": "We have no test on magnets, and in our tests on 54 other crystals with direct gaps over 1.2 eV, it missed the refractive index measured below the gap by 3% on average."}, "notes": ["Spin–orbit coupling, which is left out, may change the gap and this spectrum.", "The onsets share the error of HSE06's gap. We have no test on such magnets, and in our tests on 44 magnetic insulators of 3d metals HSE06 missed the measured gap by 0.7 eV on average.", "The remaining notes are on the crystal's structure and ground state.", "r²SCAN+rVV10 can choose the wrong magnetic order, or give one to a crystal that really has none."], "caution": "Some of these results are doubtful; see the notes after them.", "structure": {"cell": {"a": 9.581, "b": 11.406, "c": 6.894, "beta": 120.86}, "sites": [["Os", "4i", 0.0791, 0, 0.8214], ["N", "2a", 0, 0, 0], ["Br", "4i", 0.2, 0, 0.5515], ["Br", "4i", 0.3603, 0, 0.1297], ["Br", "8j", 0.0591, 0.2129, 0.7845]], "relaxed_in": "r²SCAN+rVV10", "starting_structure": "a calculated one from the Alexandria database"}, "values": {"refractive_index_at_long_wavelengths": 3.68, "electronic_permittivity": 14.2, "refractive_index_at_589_nm": 2.02, "refractive_index_at_589_nm_by_polarisation": {"along b": 0.92, "at 3° from c": 1.99, "nearly perpendicular to the bc plane": 3.14}, "birefringence_at_long_wavelengths": 1.89, "birefringence_at_589_nm": 2.22, "abbe_number": null, "onset_of_direct_absorption_at_1_per_μm_eV": 0.86, "onset_above_band_gap_eV": 0.06, "onset_of_direct_absorption_at_10_per_μm_eV": 0.87, "direct_absorption_at_589_nm_per_μm": 27, "efficiency_of_an_ideal_solar_cell_0.5_μm_thick_by_direct_absorption_percent": 24.4}, "ground_state": {"method": "r²SCAN+rVV10", "program": "dft", "energy_above_hull_meV_per_atom": 23, "magnetic_order": "antiferromagnetic"}, "notes_on_the_results": {"notes": ["Every transition is moved up by 0.55 eV, which makes the least direct gap 0.86 eV, as in HSE06. The band gap in HSE06 is 0.79 eV, and without phonons nothing is absorbed between the two.", "The transition across r²SCAN+rVV10's least direct gap is weak: its Kane energy 2|p|²/m is 0.14 eV, as a mean over polarisations. The first transition at that point whose mean Kane energy is 1 eV or more lies 2.66 eV higher. But absorption is strong just above that gap, so the transition across the least direct gap doesn't describe the edge.", "The polarisations' onsets lie close together: their spread, from where one reaches 1 per μm to where all do, is 0.03 eV.", "Up to 8 eV, the mean ε₂, smoothed by 0.1 eV, has peaks of 23 at 1.1 eV, 3.4 at 2.9 eV, 5.2 at 4.6 eV and 4.6 at 5.8 eV.", "Light of 589 nm lies above the direct gap, so the index there is the real part of a complex one, which we haven't tested and which can change fast with the wavelength. The mean index rises by 0.0538 from 656 to 486 nm, for an Abbe number of 18.7, which doesn't count, since the crystal absorbs at or near those wavelengths.", "The mean indices, the absorption, its onsets and the efficiency are from n and k averaged over the three principal polarisations, whose permittivities are the eigenvalues of the complex tensor. The electronic permittivity is the mean of those eigenvalues in the static limit, and so needn't be the mean index squared. At 589 nm the three polarisations have indices of 0.92, 2.03 and 3.12, and coefficients 4πk/λ of 50, 10 and 22 per μm. The principal polarisations aren't all linear here, so their indices differ from those of linear ones, which give the birefringence. Where the polarisations differ much, a real film or powder can be far from their mean, depending on its grains' size and orientation. Strong transitions at lower photon energies push at least one polarisation's ε₁ near or below zero there. Local fields and those transitions' lifetimes would move and weaken that resonance, so the values at this wavelength are only rough.", "Sunlight (AM1.5G) offers 55.1 mA/cm² above the band gap of 0.79 eV, of which a film 500 nm thick on a mirror, with no reflection at its front, absorbs 52.2 by direct transitions. With only the radiative loss of a perfect absorber with that gap, a film's efficiency would be 24.4%. That is as uncertain as the absorption near the edge.", "The shift exceeds the gap that it corrects, so the strength of the absorption near the edge is uncertain. Where that absorption is strong, the index is uncertain too, even at long wavelengths. In a magnet one shift for all transitions is crude, and those within an ion's own shell, which colour many such crystals, are missing. Local fields would lower the index and the absorption most for light polarised perpendicular to its chains. If p, d or f levels of Os form a band edge, spin–orbit coupling mixes them, which can brighten a weak or forbidden transition, though not one that parity forbids.", "The remaining notes are on the crystal's structure and ground state.", "Another structure of this formula, one built by analogy with a form of W₂NCl₈, in space group P-1, lies 22 meV per atom below the crystal.", "In r²SCAN+rVV10, a gap as narrow as this crystal's is often half the real one, or less."]}, "run_times": {"this_property": ["HSE06 single point with band energies, 3 runs (22 atoms, 12 k-points, spin-polarised): from 62 s (bands at 7 k-points) to 93 s (bands at 5 k-points) on 32 vCPUs, summing to 3.6 min.", "PBEsol+U single point, 3 runs (22 atoms, 9 k-points, spin-polarised): 13 to 18 s each on 4 vCPUs (AMD EPYC), summing to 46 s.", "PBEsol+U search for the lowest filling of the orbitals (22 atoms, 9 k-points, spin-polarised, light settings): 32 s on 4 vCPUs (AMD EPYC).", "r²SCAN+rVV10 single point with independent-particle optics (22 atoms, 60 k-points, 30-point k-mesh for the optics, 227 bands, k·p interpolation between the k-points, spin-polarised): 56 s on 16 vCPUs (AMD EPYC).", "r²SCAN+rVV10 single point with independent-particle optics (22 atoms, 60 k-points, 1 k-point for the optics, 49 empty bands, spin-polarised): 29 s on 16 vCPUs (AMD EPYC).", "Together these used 2.4 vCPU-hours."]}}